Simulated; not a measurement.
{"formula": "BiAsO3", "space_group": "P2_1/c", "property": "lattice thermal conductivity", "of": {"temperature_K": 600}, "method": {"name": "the phonons' Boltzmann equation with three-phonon, four-phonon and isotope scattering, and wave-like tunnelling between branches, on forces from r²SCAN", "program": "The DFT code, phono3py 4.13 and FourPhonon 1.3, with our own scripts for the force constants", "known_error": "In our tests near 300 K, some in PBEsol, crystals that were too anharmonic for this method or had imaginary modes came out at 0.3 to 4 times the measured value."}, "notes": ["The crystal is taken as perfectly ordered, and any mixing of its elements on one kind of site, as in a solid solution, would usually lower the conductivity, and greatly if their masses differ widely.", "An element's sites are numbered in the order in which the structure lists them.", "Wavevectors q are in the reciprocal axes of the conventional cell.", "The vibrations are calculated without spin–orbit coupling, which can shift them with such heavy atoms.", "The remaining notes are on the crystal's structure and ground state.", "With spin–orbit coupling a gap in r²SCAN is usually too narrow, so it needn't be nearer the real one than the gap without."], "caution": "Some of these results are doubtful; see the notes after them.", "values": {"conductivity_W_per_m_K": null}, "structure": {"cell": {"a": 6.751, "b": 7.445, "c": 7.624, "beta": 122.77}, "sites": [["Bi", "4e", 0.2151, 0.2107, 0.325], ["As", "4e", 0.2718, 0.6234, 0.1522], ["O", "4e", 0.0274, 0.7299, 0.5681], ["O", "4e", 0.2125, 0.0024, 0.8157], ["O", "4e", 0.4885, 0.2582, 0.1727]], "relaxed_in": "r²SCAN", "starting_structure": "a calculated one from the Alexandria database"}, "ground_state": {"method": "r²SCAN", "program": "dft", "energy_above_hull_meV_per_atom": 52, "magnetic_order": "none"}, "notes_on_the_results": {"notes": ["The conductivity isn't settled, since at 600 K the calculated widths of its phonons are on average 22.4% of their frequencies, counting none as over 100%, and we trust this perturbation theory only up to 8%. Without four-phonon scattering, whose calculated rates are unsure once they are so high, the mean width would be 14.2%. The fitted force constants give no imaginary phonon.", "The solution itself came to 0.76 W/(m K), as a mean over directions. That and the figures below may be far off, and count as no values. In our tests, crystals that were too anharmonic mostly came out at 0.4 to 0.9 times their measured conductivities, but CuI at 4 times. The force constants were fitted to the forces in 70 randomly displaced supercells, with Born charges found by perturbation theory with r²SCAN.", "By direction, the solution came to 0.85 W/(m K) along a, 0.59 along b and 0.83 along c, and its principal values are 0.59, 0.82 and 0.88. The lowest lies along b.", "The heat capacity is 2.41 MJ/(m³ K). In displacements as large as classical thermal motion's, the cubic forces are 22% of the harmonic ones. The strongest bonds set that figure, which says little of a loosely held atom. Over all the modes, most of which carry little heat, the phonons' widths are on average 22.4% of their frequencies, and would be 14.2% without four-phonon scattering. Four-phonon collisions make 33% of the scattering of those that carry the heat.", "Half of the heat is carried by phonons below 42 cm⁻¹, and nine tenths below 617, in a spectrum that reaches 784 and whose widest gap runs from 519 to 582. Half is carried by free paths of over 0.88 nm, in modes that hold 2.0% of the heat capacity. Half is carried by phonons that are faster than 1.7 km/s, and half by those that live longer than 0.67 ps. These medians follow whichever modes still carry the heat, so more scattering can raise them.", "By frequency, in steps of 100 cm⁻¹ from zero, the shares of the heat are 67, 10, 2, 5, 3, 1 and 6%, with 5% above 700. By branch, counted from the lowest at each wavevector, the first 6 carry 17, 23, 11, 3, 2 and 2%, and the other 54 together 42%.", "These are the 8 modes with the largest shares of the heat on this mesh of 343 wavevectors, each with its number of equivalent wavevectors, its frequency, speed and lifetime, and their joint share: branch 2 at q = (0, 1/7, 0), ×2, 14 cm⁻¹, 2.1 km/s, 13 ps, 3.2%; branch 1 at q = (0, 0, 1/7), ×2, 14 cm⁻¹, 1.9 km/s, 13 ps, 3.0%; branch 2 at q = (1/7, 1/7, −1/7), ×4, 19 cm⁻¹, 1.8 km/s, 7.3 ps, 2.5%; branch 3 at q = (0, 1/7, 0), ×2, 14 cm⁻¹, 2.1 km/s, 9.2 ps, 2.1%; branch 2 at q = (1/7, 0, −1/7), ×2, 16 cm⁻¹, 2.0 km/s, 7.9 ps, 2.0%; branch 2 at q = (0, 1/7, 1/7), ×4, 21 cm⁻¹, 2.1 km/s, 3.8 ps, 1.7%; branch 3 at q = (0, 1/7, 1/7), ×4, 30 cm⁻¹, 3.2 km/s, 1.5 ps, 1.6%; branch 2 at q = (1/7, 0, 0), ×2, 18 cm⁻¹, 1.9 km/s, 5.6 ps, 1.4%. The modes nearest Γ also stand for the longer waves that the mesh misses, so their shares, and those of the lowest frequencies, depend on the mesh. The four-phonon rates are sampled at random, so the lifetime and share of a mode that is scattered mostly that way can be far off.", "It would be 18% higher without four-phonon scattering, the same with one isotope of each element, and the same by relaxation times, which treat every collision as resisting the flow. Tunnelling between modes gives 70% of it, or 0.54 W/(m K), which is left out of the shares of the heat above. Our own correction for the longest sound waves, which phono3py's mesh samples poorly, gives 4% of the conductivity. In grains of 100 nm, whose walls scatter every phonon, it is 0.75 W/(m K), or 99% as much. That includes 0.53 W/(m K) of tunnelling, which was calculated again with the walls' scattering added to the modes' widths. Of the heat in those grains, tunnelling aside, half is carried below 46 cm⁻¹ and nine tenths below 621, and the lowest three branches carry 49%. With tunnelling, the conductivity within such a grain is 0.84 W/(m K) along a, 0.57 along b and 0.81 along c. Tunnelling isn't calculated again for the mean values without four-phonon scattering and with one isotope of each element, but is held at 0.54 W/(m K).", "By the fitted force constants, the lowest optical mode at Γ is 27 cm⁻¹, with 40% of its kinetic energy on O (21% on O3 and 11% on O1), 30% on Bi and 30% on As; and the lowest mode of the waves that double the cell, at q = (1/2, 1/2, 0), is 22 cm⁻¹, with 42% of its kinetic energy on Bi, 38% on O (26% on O3) and 20% on As. Under 40 cm⁻¹ the fit can be off by tens of cm⁻¹, and can hide a weak instability. A mode can be low because its atoms are heavy, so these shares needn't show which atom is held most loosely.", "At 600 K its phonons are strongly damped. Heat then also shifts their frequencies, which is left out, and can change the value by a third or more.", "A separate calculation of its harmonic spectrum, by frozen waves, found no imaginary mode at its own wavevectors.", "The remaining notes are on the crystal's structure and ground state.", "The crystal lies 52 meV per atom above another structure of this formula, one built by analogy with a form of SbAsO₃, in space group P2_1/c too but with its atoms arranged differently.", "Without spin–orbit coupling, a wide gap in r²SCAN of an oxide of Bi is typically within about 10% of the measured edge of absorption."]}, "run_times": {"this_property": ["Drawing of randomly displaced supercells: 2 s on 4 vCPUs (Intel Xeon).", "r²SCAN single point, 62 runs: from 8 s (100 atoms, 2 k-points) to 37 s (100 atoms, 2×2×2 k-mesh) on 16 vCPUs, summing to 14 min.", "r²SCAN single point, 12 runs: from 13 s to 28 s (both of those: 80 atoms, 2 k-points) on 4 vCPUs, summing to 4.5 min.", "r²SCAN DFPT permittivity and Born charges with their ground state (20 atoms, 48 k-points, further k-points of its own for the field's response): 29 s on 16 vCPUs (AMD EPYC).", "phono3py and FourPhonon, phonon Boltzmann transport with three-phonon scattering and randomly sampled four-phonon processes, after a fit of force constants to given forces (20 atoms, 343 three-phonon q-points): 6.1 min on 16 vCPUs (AMD EPYC).", "Together these used 5.9 vCPU-hours."]}}